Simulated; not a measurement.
{"formula": "MnPd4Al3", "space_group": "R-3m", "property": "electric field gradients and quadrupole couplings", "method": {"name": "r²SCAN", "program": "our DFT code", "known_error": "In our tests on 74 crystals, none a known magnet or with a U, 83 quadrupole couplings lay typically 10% from the measured ones, but small ones can be far off, and in four salts with nearly degenerate d orbitals Fe's Mössbauer splittings were mostly 1.6 to 3 times too large."}, "notes": ["The gradients are for atoms at rest. Vzz is the tensor's principal value of largest size. A coupling is the size of eQVzz/h, for the isotope's tabulated quadrupole moment Q (Stone, IAEA, INDC(NDS)-0833, 2021). A site's number counts its element's sites in the structure's order.", "The gradients are those of the magnetic state, whose order, uneven filling of the orbitals or slight distortion can give a site a gradient or an asymmetry that the structure's symmetry forbids. Where it makes a site's atoms differ, the largest is given. An NQR line leaves out the hyperfine field of that order, which would split it.", "The remaining notes are on the crystal's structure and ground state.", "r²SCAN can give a metal moments that are too large, or that the real one lacks, and can choose the wrong order."], "caution": "Some of these results are doubtful; see the notes after them.", "structure": {"cell": {"a": 4.334, "c": 21.242}, "sites": [["Mn", "3a", 0, 0, 0], ["Pd", "6c", 0, 0, 0.1278], ["Pd", "6c", 0, 0, 0.3782], ["Al", "3b", 0, 0, 0.5], ["Al", "6c", 0, 0, 0.2516]], "relaxed_in": "r²SCAN", "starting_structure": "a calculated one from the Alexandria database"}, "values": {"sites": {"Mn": {"Vzz_1e21_V_per_m2": 0.28, "asymmetry": 0.0, "isotope": "55Mn", "quadrupole_coupling_size_MHz": 2.2, "highest_NQR_line_MHz": 0.661}, "Pd1": {"Vzz_1e21_V_per_m2": 0.03}, "Pd2": {"Vzz_1e21_V_per_m2": 0.95, "asymmetry": 0.0, "isotope": "105Pd", "quadrupole_coupling_size_MHz": 15.2, "highest_NQR_line_MHz": 4.56}, "Al1": {"Vzz_1e21_V_per_m2": -0.08, "asymmetry": 0.0, "Vzz_axis": "along c (towards a neighbouring Pd)", "isotope": "27Al", "quadrupole_coupling_size_MHz": 0.299, "highest_NQR_line_MHz": 0.09}, "Al2": {"Vzz_1e21_V_per_m2": 0.1, "asymmetry": 0.0, "Vzz_axis": "along c (towards a neighbouring Pd)", "isotope": "27Al", "quadrupole_coupling_size_MHz": 0.347, "highest_NQR_line_MHz": 0.104}}}, "ground_state": {"method": "r²SCAN", "program": "our DFT code", "energy_above_hull_meV_per_atom": 19, "magnetic_order": "ferromagnetic"}, "notes_on_the_results": {"notes": ["By Löwdin's projections, Al1's p orbital along the axis of Vzz holds 0.75 electrons, and the two across it 0.76 each on average; Al2's p orbital along the axis of Vzz holds 0.81 electrons, and the two across it 0.81 each on average. These counts move charge from anions to cations, so they compare only between sites with like neighbours, and to about 0.03 electron. In our tests an imbalance of under 0.2 electron followed the gradient poorly.", "The gradient at Pd1 and Pd2 is what is left of large parts that cancel. In our repeats of gradients over 0.3 × 10²¹ V/m² that passed our other checks, our DFT code's and VASP's sizes differed by over a quarter at 3 of 36 sites of Pd and 12 of 55 of Pt.", "At Mn, Pd1 and Pd2, a coarser mesh of k-points may change the gradient by up to a quarter, or by 0.04 × 10²¹ V/m² where it is small.", "At Pd1 the asymmetry comes out as 0.00, and 105Pd's coupling and highest NQR line as 0.484 and 0.145 MHz. Only Vzz is given as a value, and it shows only that the gradient is near zero, since in a metal so small a one may be mostly the k-mesh's noise."]}, "run_times": {"this_property": ["Our DFT code, r²SCAN single point with electric field gradients, 2 runs (8 atoms, spin-polarised): 31 s (1,728 k-points) and 64 s (4,000 k-points) on 16 vCPUs (AMD EPYC).", "Our DFT code, r²SCAN single point (8 atoms, 864 k-points, spin-polarised): 23 s on 16 vCPUs (AMD EPYC).", "Together these used 31 vCPU-minutes."]}}